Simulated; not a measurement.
{"formula": "Ag3Zn2Ga6", "space_group": "R-3m", "property": "optical response and colour of a metal", "method": {"name": "r²SCAN", "program": "dft", "known_error": "In our tests on 21 metals, its reflectance near 633 nm missed the measured one by 4 percentage points in the median, but by 19 to 28 in copper, TiN and AuAl₂, and in an earlier test by 38 in VN."}, "notes": ["The spectrum is that of independent particles, without local fields or spin–orbit coupling. The free electrons' damping isn't calculated, but taken as 0.1 eV. The transitions between bands are smeared by 0.1 eV, and their lifetimes, which would smooth peaks and dips, are left out.", "A reflectance is a flat surface's at normal incidence, and the colour is that of its mirror reflection in daylight. They and ε are means over polarisations. The film is free-standing and has that mean ε, and the sunlight is AM1.5G. The sphere is far smaller than the wavelength, and a value for a range is a mean over photon energy.", "r²SCAN puts the filled d bands of Ag too high, so any transitions from them begin too low, in a true metal by some tenths of an eV.", "The lowest plasmon is taken as the first energy at which ε₁ rises through zero with an ε₂ under 2, or under 5 if that zero is sharp. The strongest peak of energy loss can lie far higher. Over 8 eV ε₁ often grazes zero, so the plasmon can be many eV wide, and another zero could have counted. Its energy hasn't been tested against measurement."], "structure": {"cell": {"a": 3.028, "c": 69.784}, "sites": [["Ag", "3a", 0, 0, 0], ["Ag", "6c", 0, 0, 0.2704], ["Zn", "6c", 0, 0, 0.4564], ["Ga", "6c", 0, 0, 0.0939], ["Ga", "6c", 0, 0, 0.1815], ["Ga", "6c", 0, 0, 0.3648]], "relaxed_in": "r²SCAN", "starting_structure": "a calculated one from the Alexandria database"}, "values": {"unscreened_plasma_energy_of_free_electrons_eV": 7.76, "least_unscreened_plasma_energy_over_polarisations_eV": 5.82, "polarisation_of_plasmon_and_onset": "across c", "lowest_plasmon_eV": 12.23, "interband_onset_eV": null, "reflectance_percent": {"450 nm": 84, "550 nm": 83, "633 nm": 83, "650 nm": 83}, "permittivity_at_633_nm": {"ε1": -30, "ε2": 24}, "interband_ε2": {"0.5 eV": 203, "0.75 eV": 100, "1 eV": 53, "1.25 eV": 37, "1.5 eV": 26, "2 eV": 23, "3 eV": 9.2, "5 eV": 2.9}, "plasmonic_quality_−ε1/ε2_at_633_nm": 1.2, "colour_CIELAB": {"L*": 93, "a*": 0, "b*": 0, "C*": 1}, "sunlight_absorbed_by_an_opaque_piece_percent": 15, "daylight_through_a_10_nm_film_percent": 13, "width_of_hyperbolic_range_eV": 0.0, "absorption_of_a_small_sphere_in_water_um2_per_um3": {"400 to 700 nm": 5.2, "700 to 1350 nm": 1.7}, "mean_interband_ε2_from_800_to_2500_nm": 71}, "ground_state": {"method": "r²SCAN", "program": "dft", "energy_above_hull_meV_per_atom": 90, "magnetic_order": "none"}, "notes_on_the_results": {"notes": ["The free electrons' plasma energy is 7.76 eV (8.6 across c and 5.8 along c). The plasmon is given for light polarised across c, where the crystal conducts best. With the transitions between bands, the lowest plasmon lies at 12.23 eV, where that polarisation's ε₁ rises through zero and ε₂, with the free electrons' part, is 0.77.", "For light polarised across c, the ε₂ of the transitions between bands is already over 1 at 0.3 eV, the lowest energy that is looked at, so no onset is given. A clear window, in which it stays under 1 just above the plasmon, is looked for only where the plasmon lies under 5 eV.", "At 633 nm, by axis, ε is −40 + 16i across c and −10 + 42i along c. Depending on the polarisation, it reflects 90% across c and 69% along c, a contrast of 21 points.", "Between 0.5 and 5 eV, a small sphere of it in water absorbs with its most prominent peak at 1.52 eV, where its cross-section for each volume is 2.8 μm² per μm³ and ε is −4.0 + 25i for the polarisation that absorbs most. By 5 eV that cross-section has risen further, to 136. The sphere's plasmon needs ε₁ near −3.5 and a small ε₂.", "From 1.56 eV to 1.74 eV, ε₁ is negative for one polarisation and positive for another. But to count as hyperbolic it has to be larger in size than ε₂ in both, and no such range is 0.05 eV wide. Within that stretch it comes nearest at 1.64 eV, where ε is −58 + 22i across c and 4.6 + 35i along c."]}, "run_times": {"this_property": ["r²SCAN single point with independent-particle optics (11 atoms, 392 k-points, 139 bands, k·p interpolation between the k-points): 2.3 min on 4 vCPUs (AMD EPYC)."]}}